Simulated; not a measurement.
{"formula": "AuInSe2", "space_group": "P-42_1m", "property": "spin–orbit splittings at the band edges", "method": {"name": "r²SCAN with spin–orbit coupling", "program": "dft", "known_error": "In our tests on 11 semiconductors with no atom heavier than tellurium, r²SCAN's split-off energies were typically 5% under the measured ones (in Carrier and Wei, arXiv:cond-mat/0403409), while its gaps are usually too narrow, and its spin splittings have had only one test against measurement (Sakano et al., arXiv:1205.3005)."}, "notes": ["The bands, and so the gap, were made self-consistent with spin–orbit coupling, with no atom moved.", "Coordinates of k are in the reciprocal axes of the conventional cell.", "The remaining notes are on the crystal's structure and ground state.", "The gap in r²SCAN+rVV10 is typically 20 to 30% too narrow, by our tests.", "With spin–orbit coupling a gap in r²SCAN+rVV10 is usually too narrow, so it needn't be nearer the real one than the gap without."], "caution": "The crystal's structure or ground state is in some doubt; see the notes after the results.", "values": {"r²SCAN_gap_without_the_coupling_eV": 1.94, "r²SCAN_gap_with_the_coupling_eV": 1.8, "valence_top_at": "near k = (0.46, 0, 0.5)", "conduction_bottom_at": "near k = (0.01, 0, 0.14)", "valence_spin_splitting_meV": 34, "valence_spin_splitting_coefficient_α_eV_Å": 0.37, "conduction_spin_splitting_meV": 1}, "structure": {"cell": {"a": 5.818, "c": 6.338}, "sites": [["Au", "2c", 0, 0.5, 0.3031], ["In", "2a", 0, 0, 0], ["Se", "4e", 0.2077, 0.7077, 0.742]], "relaxed_in": "r²SCAN+rVV10", "starting_structure": "a calculated one from the Alexandria database"}, "ground_state": {"method": "r²SCAN+rVV10", "program": "dft", "energy_above_hull_meV_per_atom": 23, "magnetic_order": "none"}, "notes_on_the_results": {"notes": ["Without the coupling, neither edge is a threefold level that lies clear of the other bands, so no split-off energy is given.", "Spins at the valence edge: the band's two branches lie 34 meV apart. The edge lies 0.045 Å⁻¹ from R, where time reversal makes them meet, and 7.5 meV higher than the band there. Near R they part by 2αk, with a linear coefficient α of 0.37 eV Å along [1 0 0] and next to nothing across it. The spins keep mostly to one axis, along [1 0 0]. Their component along it makes up 100% of their squared length, with each direction of k weighted by its splitting squared. The points that are equivalent to it, or nearly, have other axes, and over them all the share is 50%. Rashba's pattern makes up 0% of the spins' squared length, with the same weights.", "Spins at the conduction edge: the band's two branches lie 1.2 meV apart. The edge lies 0.138 Å⁻¹ from Γ, where time reversal makes them meet, and 36 meV lower than the band there. That is more than the splitting, so the edge has been moved by something else, and no linear coefficient describes it. Close to Γ the band's branches part by 2αk, with α of 0.35 eV Å across [0 0 1] and next to nothing along it, which doesn't count as the edge's.", "The remaining notes are on the crystal's structure and ground state.", "Another structure of this formula, one from OQMD in space group I-42m, lies 7 meV per atom below the crystal."]}, "run_times": {"this_property": ["r²SCAN single point, 2 runs (8 atoms): 8 s (48 k-points) and 14 s (192 k-points) on 4 vCPUs (AMD EPYC).", "r²SCAN single point with band energies, 3 runs (8 atoms, 48 k-points): from 8 s (bands at 7 k-points) to 18 s (bands at 55 k-points) on 4 vCPUs (AMD EPYC), summing to 40 s.", "r²SCAN+SOC single point with band energies (8 atoms, 48 k-points, with a search for the band edges over many further k-points): 33 s on 16 vCPUs (AMD EPYC).", "Together these used 13 vCPU-minutes."]}}